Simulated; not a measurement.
{"formula": "HfCu", "space_group": "P4mm", "property": "magnetic ground state among collinear orders", "method": {"name": "r²SCAN", "program": "dft", "known_error": "On metals with no moment on V to Ni or in an f shell in our tests, it told rightly whether a magnet has a net moment or is an antiferromagnet in 4 of 7, gave moments to 7 of 18 that have no magnetic order, and made weak magnets' moments several times too large. Its competing phases and elements may have used any of our builds. Put on one zero, their energies agreed within 0.13 meV per atom in nine of ten, but about one magnetic run in fifty ended in another state."}, "notes": ["The moments are spins alone, and a site's is that within a sphere whose radius is about 0.4 of its atom's shortest bond.", "A label such as Hf1 counts that element's sites, in the structure's order.", "The values with spin–orbit coupling rest on a further run, with no atom moved and the spins started along c. All the others leave it out."], "caution": "Some of these results are doubtful; see the notes after them.", "values": {"magnetic_order": "antiferromagnetic", "kind_of_order_is_decided_in_this_method": false, "net_moment_μB_per_formula_unit": 0.0, "site_moments_μB": {"Hf1": [0.16, -0.16], "Cu2": [0.04, -0.04]}, "with_spin_orbit": {"sizes_of_spin_moments_μB": {"Hf": {"from": 0.0, "to": 0.16}}}, "without_it_on_the_same_k_points": {"sizes_of_spin_moments_μB": {"Hf": {"from": 0.0, "to": 0.16}}}, "list_of_orders": [{"order": "the ground state's order (spins opposed in all of the Hf1–Hf1 pairs at 9.66 Å)", "energy_meV_per_magnetic_atom": -1.4}, {"order": "parallel spins", "energy_meV_per_magnetic_atom": 0}, {"order": "no moments", "energy_meV_per_magnetic_atom": 18.4}]}, "structure": {"cell": {"a": 3.224, "c": 9.661}, "sites": [["Hf", "1a", 0, 0, 0], ["Hf", "1a", 0, 0, 0.3422], ["Hf", "1b", 0.5, 0.5, 0.5536], ["Cu", "1a", 0, 0, 0.7169], ["Cu", "1b", 0.5, 0.5, 0.1623], ["Cu", "1b", 0.5, 0.5, 0.8423]], "relaxed_in": "r²SCAN", "starting_structure": "a calculated one from the Alexandria database"}, "ground_state": {"method": "r²SCAN", "program": "dft", "energy_above_hull_meV_per_atom": 44}, "notes_on_the_results": {"notes": ["By their coarse meshes of k-points, the list's energies can be several meV off.", "Another structure of this formula, one built by analogy with a form of HfAu, in space group P4/nmm, lies 20 meV per atom below the crystal.", "The magnetic order is undecided, since the lowest states are too close to rank with confidence. The values are for one of them. Spins are parallel out to 9.12 Å, and opposed in 1/3 of the Hf1–Hf1 pairs at 9.67 Å and in half at 10.19 Å. The spins form alternating (001) layers, 9.7 Å apart. DFT often gives a metal weak moments that the real one lacks, so this one's may not be real.", "This is the lowest state found from seven collinear starts. The list's distances and energies, per magnetic atom, are from rougher runs with fewer k-points, on the structure relaxed from parallel spins. With the full k-points, and relaxed only where that promised a gain, this state lies 1.1 meV per magnetic atom below parallel spins. Relaxing this order promised next to no gain, so its structure is the one to which the parallel start relaxed. The atoms that count as magnetic here are 1/3 of the Hf."]}}